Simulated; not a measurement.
{"fragment": "CHCHCCHCHO", "formula": "C5H4O", "face": "Ru(0001)", "about": "Part of a network of reactions for the thermal atomic layer deposition of Ru on itself. The slab was cut from the crystal at rev-vdW-DF2's lattice (a = 2.711, c = 4.276 Å), and is 6.4 Å thick, with its lowest 50% of atoms held. In rev-vdW-DF2's tests of this slab with Cl, CO and an adatom, a finer k-mesh than the energies' moved an energy of adsorption by up to 0.01 eV (0.5%), a wider cell (where the site was the same) by 0.01 eV (0.6%), and more held layers by 0.07 eV (3.3%), where the percentages are of those energies' mean size.", "method": "Plane-wave PAW DFT. rev-vdW-DF2 made the structures and vibrations, from starts that learned potentials proposed, and r²SCAN+rVV10, optB88-vdW and RPBE are single points on those structures. optB88-vdW is close kin to rev-vdW-DF2, so their agreement shows little, and RPBE has no dispersion, so it binds large fragments too weakly. A star marks what is adsorbed. Each fragment is alone in its cell on a clean face, where a film that grows is crowded and rough. Energies are electronic, with no zero-point energy unless they say so. The slab is Ru64, with its lowest 32 atoms held, in a cell of 1.02 nm² by 22.5 Å, with a dipole correction. Its k-mesh is 2×2 shifted for structures and 3×3 shifted for energies, which are extrapolated from a Gaussian smearing of 0.2 eV. Each energy had a search for lower electronic states. rev-vdW-DF2's also tested for a magnet, and the other methods have spin only where it found one. Free molecules and solids were relaxed in rev-vdW-DF2 too, in cells and meshes of their own, and each method has one cutoff for them and the slab. Atoms count as bonded within 1.22 times the sum of their covalent radii plus 0.1 Å, and hollows of different stacking aren't told apart. Wavenumbers are with the slab held still, so by the reduced mass the stretch of a bond to one of its atoms is too low, by up to about half where that atom is much the lighter.", "search": "The learned potential PET-MAD relaxed 64 starts, which were made by docking it at random sites. It then tried 32 changes to the lowest. Another learned potential relaxed 96 more starts. DFT relaxed 5 of the proposed structures.", "known_errors": ["Against 9 binding energies of H, O and small molecules on Ru, Rh and Ir, derived from measurements, the mean absolute error was 0.33 eV (29% of the mean size) in rev-vdW-DF2, 0.49 (43%) in r²SCAN+rVV10, 0.33 (29%) in optB88-vdW and 0.29 (25%) in RPBE. In rev-vdW-DF2, all of them were too strong. RPBE's error is mostly that of NH₃ and two alkanes, which it binds too weakly or not at all. In rev-vdW-DF2, 7 differences between them of over 0.2 eV (0.61 on average) were 25% off, and 100% had the right sign. So rev-vdW-DF2 missed our pass mark (0.2 eV and 25%, with differences under 50% off and 85% right in sign). Trends between faces are barely tested. No measured case had a halogen, a precursor or a large ligand, or was on Mo or a compound.", "A random 75 early fragments were searched again, about three times as hard and from another seed. In rev-vdW-DF2 that found a state over 0.1 eV lower (3% of a mean formation energy) in 6 of them, by at most 0.8 eV. The larger ones among them had had about 50 to 65 starts on PET-MAD, where later ones have 112."], "first_starts_that_became_something_else_on_PET-MAD": {"CHCCCHCHO* + H*": 2, "CHCHCCCHO* + H*": 1, "CHCHCCHCO* + H*": 1}, "formation_energy_eV": {"reaction": "5 CH4(g) + H2O(g) → CHCHCCHCHO* + 9 H2(g)", "rev-vdW-DF2": 4.17, "r²SCAN+rVV10": 4.61, "optB88-vdW": 4.33, "RPBE": 6.47, "range": "2.30 eV, 47% of their mean size (0.44 eV without RPBE)", "signs": "agree"}, "in_rev-vdW-DF2": {"bonded": "C to 3 Ru (×3); C to 1 Ru (×2); H to 1 Ru; O to 1 Ru", "bonds_to_the_slab_Å": {"C1–Ru(s)": [2.05, 2.24, 2.52], "C3–Ru(s)": [2.24], "C5–Ru(s)": [2.08, 2.41, 2.44], "C6–Ru(s)": [2.2], "C8–Ru(s)": [2.34, 2.39, 2.51], "H9–Ru(s)": [1.88], "O10–Ru(s)": [2.12]}, "own_bonds_Å": {"C1–C3": 1.43, "C3–C5": 1.44, "C5–C6": 1.45, "C6–C8": 1.45, "C8–H9": 1.2, "C8–O10": 1.31}, "bader_charge_e": -1.16, "bader_charges_e": {"C1": -0.35, "C3": -0.09, "C5": -0.26, "C6": -0.11, "C8": 0.54, "O10": -1.04}, "work_function_eV": {"clean": 5.3, "with_it": 4.88}, "d_band_centre_of_the_bonded_atoms_when_clean_eV": -1.46, "largest_move_of_a_slab_atom_Å": 0.08, "wavenumbers_cm-1": "132 161 226 272 293 363 406 428 449 456 478 525 632 732 817 881 987 1012 1027 1116 1141 1194 1207 1309 1345 1354 1990 2818 2977 3013", "poses_and_their_eV_above_it_on_the_structures_mesh": [["C to 3 Ru (×3); C to 1 Ru (×2); H to 1 Ru; O to 1 Ru", 0.0], ["C to 3 Ru (×2); C to 1 Ru (×2); O to 1 Ru", 0.02], ["C to 3 Ru; C to 1 Ru (×3); C to 2 Ru; O to 1 Ru", 0.18], ["C to 3 Ru (×2); C to 1 Ru (×2); C to 2 Ru; O to 1 Ru", 0.31]], "structure_Å": "C1 0.00 0.00 1.66; H2 0.11 -0.95 2.22; C3 -1.01 0.86 2.19; H4 -1.63 0.49 3.03; C5 -1.24 2.19 1.70; C6 -2.42 2.91 2.15; H7 -3.13 2.44 2.84; C8 -2.65 4.30 1.83; H9 -1.65 4.96 1.86; O10 -3.75 4.94 2.11; Ru(s) -0.13 -1.90 0.01; Ru(s) -1.50 0.41 0.05; Ru(s) 1.23 0.43 0.07; Ru(s) -2.85 2.78 0.00; Ru(s) -0.13 2.81 0.06; Ru(s) -4.20 5.15 0.05; Ru(s) -1.45 5.18 0.01"}, "run_times": ["a search for a fragment's poses with the learned potential PET-MAD (74 atoms): 243 s on 16 vCPUs (AMD EPYC).", "relaxations with a learned potential, and not DFT (74 atoms): 20 s on one shared H100.", "rev-vdW-DF2 relaxation of a slab, 6 runs (64 to 74 atoms): 29 to 99 s each on 16 vCPUs (AMD EPYC).", "rev-vdW-DF2 single point on a slab, with a search for lower electronic states, 4 runs (64 to 74 atoms): 16 to 310 s each on 16 vCPUs (AMD EPYC).", "r²SCAN+rVV10 single point on a slab, with a search for lower electronic states, 2 runs (64 to 74 atoms): 127 to 130 s each on 16 vCPUs (AMD EPYC).", "optB88-vdW single point on a slab, with a search for lower electronic states, 2 runs (64 to 74 atoms): 32 to 44 s each on 16 vCPUs (AMD EPYC).", "RPBE single point on a slab, with a search for lower electronic states, 2 runs (64 to 74 atoms): 24 to 32 s each on 16 vCPUs (AMD EPYC).", "rev-vdW-DF2 force constants of an adsorbate by finite differences in the DFT code, 2 runs (74 atoms): 381 to 457 s each on 16 vCPUs (AMD EPYC)."]}